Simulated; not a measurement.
{"formula": "V6Mo5Ir", "space_group": "Immm", "property": "plasma frequency and Fermi velocity", "method": {"name": "r²SCAN", "program": "The DFT code and BoltzTraP2 26.3.1", "known_error": "In our tests on 28 metals, its plasma frequencies missed the measured ones by 13% in the median and were mostly too high, most of all in the magnets Fe and FeSn, at 1.7 and 2.6 times the measured."}, "notes": ["BoltzTraP2 interpolated the bands from 12926 irreducible k-points. The sums over the Fermi surface are at 300 K, without spin–orbit coupling. The plasma frequency is Drude's, unscreened. All electrons are taken to have one mean free path λ, which isn't calculated. Correlations that make electrons heavier are left out."], "structure": {"cell": {"a": 4.312, "b": 6.086, "c": 12.935}, "sites": [["V", "4g", 0, 0.247, 0], ["V", "8l", 0, 0.2513, 0.3329], ["Mo", "2b", 0, 0.5, 0.5], ["Mo", "4i", 0, 0, 0.1671], ["Mo", "4j", 0.5, 0, 0.3359], ["Ir", "2c", 0.5, 0.5, 0]], "relaxed_in": "r²SCAN", "starting_structure": "a calculated one from the Alexandria database"}, "values": {"plasma_frequency_eV": 5.74, "rms_fermi_velocity_1e5_m_per_s": 5.86, "resistivity_times_mean_free_path_1e-16_ohm_m2": 9.26, "lowest_plasma_frequency_eV": 5.51, "highest_plasma_frequency_eV": 5.94, "resistivity_times_mean_free_path_along_best_axis_1e-16_ohm_m2": 8.9, "resistivity_times_mean_free_path_along_worst_axis_1e-16_ohm_m2": 9.73}, "ground_state": {"method": "r²SCAN", "program": "dft", "energy_above_hull_meV_per_atom": 7, "magnetic_order": "none"}, "notes_on_the_results": {"notes": ["The plasma frequency is 5.94 eV along b, 5.75 along a and 5.51 along c, with a root mean square of 5.74. On their own k-mesh, these sums have 0.52 states per eV and atom at the Fermi level.", "The resistivity times λ is 8.90 × 10⁻¹⁶ Ω m² along b, 9.20 along a and 9.73 along c, with a harmonic mean of 9.26."]}, "run_times": {"this_property": ["r²SCAN single point with band energies, 26 runs (12 atoms, 243 k-points): from 9 s (bands at 93 k-points) to 36 s (bands at 1,077 k-points) on 16 vCPUs (AMD EPYC), summing to 11 min.", "BoltzTraP2, band interpolation and Boltzmann transport, 4 runs (12 atoms): from 7 s (9 bands, 93 irreducible k-points) to 18 s (10 bands, 1,331 irreducible k-points) on 4 vCPUs (AMD EPYC), summing to 41 s.", "BoltzTraP2, band interpolation and Boltzmann transport, 2 runs (12 atoms, 10 bands): 1.7 min (4,232 irreducible k-points) and 11 min (12,926 irreducible k-points) on 32 vCPUs.", "Together these used 9.8 vCPU-hours."]}}